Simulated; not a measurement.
{"formula": "V8W5", "space_group": "R-3m", "property": "magnetic ground state among collinear orders", "method": {"name": "r²SCAN", "program": "dft", "known_error": "On metals of V to Ni other than oxides and halides in our tests, it told rightly whether a magnet has a net moment or is an antiferromagnet in 82 of 96, made strong magnets' net moments 14% too large on average, and gave moments to 13 of 22 that have no magnetic order. Its competing phases and elements may have used any of our builds. Put on one zero, their energies agreed within 0.13 meV per atom in nine of ten, but about one magnetic run in fifty ended in another state."}, "notes": ["The moments are spins alone, and a site's is that within a sphere whose radius is about 0.4 of its atom's shortest bond.", "A label such as V1 counts that element's sites, in the structure's order.", "The values with spin–orbit coupling rest on a further run, with no atom moved and the spins started along c. All the others leave it out.", "Plain r²SCAN's moments in the antiferromagnetic metals that we tested were about right where the measured ones are large, but 1 to 2 μB too high where those are about 2 μB or less. Plain r²SCAN also gives moments, small or large, to many metals that have no magnetic order."], "caution": "Some of these results are doubtful; see the notes after them.", "values": {"magnetic_order": "antiferromagnetic", "kind_of_order_is_decided_in_this_method": true, "net_moment_μB_per_formula_unit": 0.0, "site_moments_μB": {"V1": [0.62, -0.62], "V2": [0.06, -0.06, 0.0], "W2": [0.04, -0.04], "W3": [0.03, -0.03]}, "with_spin_orbit": {"sizes_of_spin_moments_μB": {"V": {"from": 0.01, "to": 0.62}}}, "without_it_on_the_same_k_points": {"sizes_of_spin_moments_μB": {"V": {"from": 0.01, "to": 0.62}}}, "list_of_orders": [{"order": "the ground state's order (spins opposed in 2/3 of the V1–V1 pairs at 4.92 Å and 1/3 at 7.24 Å)", "energy_meV_per_magnetic_atom": -5.2}, {"order": "parallel spins", "energy_meV_per_magnetic_atom": 0}, {"order": "spins opposed in none of the V1–V1 pairs at 4.92 Å and all at 7.24 Å", "energy_meV_per_magnetic_atom": 0.9}, {"order": "no moments", "energy_meV_per_magnetic_atom": 57}]}, "structure": {"cell": {"a": 4.918, "c": 26.847}, "sites": [["V", "6c", 0, 0, 0.4574], ["V", "18h", 0.1642, 0.8358, 0.7443], ["W", "3a", 0, 0, 0], ["W", "6c", 0, 0, 0.1679], ["W", "6c", 0, 0, 0.3522]], "relaxed_in": "r²SCAN", "starting_structure": "a calculated one from the Open Quantum Materials Database"}, "ground_state": {"method": "r²SCAN", "program": "dft", "energy_above_hull_meV_per_atom": 93}, "notes_on_the_results": {"notes": ["By their coarse meshes of k-points, the list's energies can be several meV off.", "Spins are parallel out to 2.29 Å, and opposed in 2/3 of the V1–V1 pairs at 4.92 Å and in 2/3 at 5.43 Å. The spins form alternating (101) layers, 4.2 Å apart.", "This is the lowest state found from 12 collinear starts. The list's distances and energies, per magnetic atom, are from rougher runs with fewer k-points, on the structure relaxed from parallel spins. With the full k-points, and relaxed only where that promised a gain, this state lies 5.3 meV per magnetic atom below parallel spins. Relaxing this order promised next to no gain, so its structure is the one to which the parallel start relaxed. The atoms that count as magnetic here are 1/4 of the V."]}}